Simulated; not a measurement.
{"property": "segregation of a dopant, solute or vacancy to a planar fault", "host": "Ag", "host_structure": "fcc", "fault": "intrinsic stacking fault on (1 1 1)", "guest": "Pb on a site of Ag", "series": ["Guests on sites of Ag at the intrinsic stacking fault on (1 1 1) in fcc Ag"], "definition": "A segregation energy is that of the cell with the guest at a site, less that with it at the reference, 13.1 Å from the fault's middle. A negative one means that the fault binds the guest.", "method": "r²SCAN in VASP 6.6.1, with plane waves and PAW, in a fixed periodic cell of 132 sites, in which the faults lie 26 Å apart and the guest 10.1 Å from its images. The learned potential PET-MAD, which knows no charge, relaxed 15 starts, with the guest or its neighbours pushed off each site. r²SCAN relaxed every atom, from each ideal site, with no shake to break a start's symmetry. It took the PAW files Ag and Pb_d, and our own optimiser moved the atoms. Any Bader charges are critic2's, on VASP's grid, and any moments are within the PAW spheres. The plane waves had a cutoff of 350 eV, with Gaussian smearing of 0.2 eV, and energies are taken to zero width. It was relaxed on 4×4×1 k-points, and its energy is on 6×6×2. Each final structure was run with and without spin, on the coarser mesh, and the lower state kept. PBEsol and RPBE repeated the main sites as single points on r²SCAN's structures, at 350 and 350 eV. The structures were scaled by 0.987 for PBEsol and 1.026 for RPBE, which brings the pure host to that functional's own volume. There is no spin–orbit coupling, and no vibration or temperature. Neighbours are listed out to 3.54 Å, or to 1.22 times the nearest one's distance if that is more. The clean fault's and the perfect crystal's values are from smaller cells, with their own meshes and cutoffs.", "known_errors": "No segregation energy has been checked directly. The changes that they imply in an intrinsic fault's energy missed their check against four measured alloys of Cu and Ag, with 5 to 10% of solute: all fell, as measured, but the median error was 75% (8 mJ/m²), and the three of Cu fell too far. Wider or longer cells, or denser k-meshes, moved the energies of ten substitutional solutes in nonmagnetic elemental metals by 0.005 eV (5%) on average, and at most by 0.02. Larger cells weren't tried in compounds. A search with three times the starts and no symmetry changed one of 13 cases drawn at random, none of them an interstitial, by over 0.01 eV. That was Ni in TiN, by 0.06, which can leave its site in several directions. A metal's expansion is an estimate, corrected by the finer mesh's stress and a guessed stiffness, and can differ by 0.05 Å from its relaxed structure's. Any checks and tests that are quoted were made in another program, our DFT code, on like cells. On six nonmagnetic solutes in metals, the two programs' segregation energies differed on average by 0.005 eV (6%) in r²SCAN, and 0.006 (9%) in PBEsol and RPBE.", "segregation_energy_on_the_site_nearest_the_fault's_middle_eV": {"r2SCAN": -0.035, "PBEsol": -0.06, "RPBE": -0.021}, "agreement": "The methods agree on the sign. They span 0.039, or 101% of their mean size.", "sites": [{"height_ang": -1.19, "segregation_energy_eV": {"r2SCAN": -0.035, "PBEsol": -0.06, "RPBE": -0.021}, "r2SCAN": {"without_the_guest": {"stacking": "hexagonal", "neighbours_ang": "9 Ag at 2.905, 3 Ag at 2.912"}, "neighbours_ang": "6 Ag at 2.968, 6 Ag at 2.986", "move_off_the_site_ang": 0.0, "bader_charge_e": 0.2, "segregation_on_the_coarser_mesh_eV": -0.043}}, {"height_ang": -3.57, "segregation_energy_eV": {"r2SCAN": -0.01, "PBEsol": -0.025, "RPBE": -0.003}, "r2SCAN": {"without_the_guest": {"stacking": "cubic", "neighbours_ang": "12 Ag at 2.905"}, "neighbours_ang": "6 Ag at 2.967, 6 Ag at 2.985", "move_off_the_site_ang": 0.0, "bader_charge_e": 0.2, "segregation_on_the_coarser_mesh_eV": -0.005}}, {"height_ang": -5.94, "segregation_energy_eV": {"r2SCAN": -0.001}, "r2SCAN": {"without_the_guest": {"stacking": "cubic", "neighbours_ang": "12 Ag at 2.904"}, "neighbours_ang": "6 Ag at 2.967, 6 Ag at 2.985", "move_off_the_site_ang": 0.0, "bader_charge_e": 0.2, "segregation_on_the_coarser_mesh_eV": -0.002}}, {"height_ang": -10.68, "segregation_energy_eV": {"r2SCAN": -0.001}, "r2SCAN": {"without_the_guest": {"stacking": "cubic", "neighbours_ang": "12 Ag at 2.904"}, "neighbours_ang": "6 Ag at 2.966, 6 Ag at 2.985", "move_off_the_site_ang": 0.0, "bader_charge_e": 0.2, "segregation_on_the_coarser_mesh_eV": -0.001}}, {"height_ang": -13.05, "role": "the reference", "stands_at_eV": 0.0, "r2SCAN": {"without_the_guest": {"stacking": "cubic", "neighbours_ang": "12 Ag at 2.904"}, "neighbours_ang": "6 Ag at 2.967, 6 Ag at 2.984", "move_off_the_site_ang": 0.0, "bader_charge_e": 0.2}}], "change_in_the_fault's_energy_for_each_percent_of_those_sites_mJ_per_m2": {"about": "It's an estimate for dilute guests spread at random, with no segregation. One part sums the energies on the 6 atomic planes of Ag nearest the fault, and is uncertain by about 0.7, from the reference alone. The other is from the clean fault's energies in our DFT code under biaxial strains of ±2%, as each per cent changes the lattice by +0.202%, taken as alike along all axes.", "r2SCAN": -1.5, "its_parts": {"from_the_sites": -2.0, "from_the_lattice": 0.5}}, "relaxation_volume_at_the_reference_from_the_cell's_pressure_r2SCAN_ang3": 10.5, "clean_fault_r2SCAN": {"energy_mJ_per_m2": 19.3, "expansion_along_the_normal_ang": 0.02, "volume_for_each_site_ang3": 17.33}, "perfect_crystal_r2SCAN": {"space_group": "Fm-3m (225)", "unstrained_cell_to_which_the_indices_refer": {"a_ang": 4.106, "b_ang": 4.106, "c_ang": 4.106, "alpha": 90.0, "beta": 90.0, "gamma": 90.0}, "bulk_modulus_at_fixed_shape_and_sites_GPa": 103}, "structures_r2SCAN": {"about": "The atoms are those nearest the guest, in Å from it, with z along the fault's normal.", "cell_ang": [[8.711, -5.029, 0.0], [0.0, 10.058, 0.0], [0.0, 0.0, 26.105]], "at_a_height_of_-1.19_ang": ["Pb 0.000 0.000 0.000", "Ag 1.489 2.567 -0.002", "Ag 2.968 0.006 -0.002", "Ag -1.478 -2.573 -0.002", "Ag 1.478 -2.573 -0.002", "Ag -2.968 0.006 -0.002", "Ag -1.489 2.567 -0.002", "Ag 1.484 0.857 -2.445", "Ag 1.485 0.858 2.445", "Ag 0.000 -1.714 -2.445", "Ag 0.000 -1.715 2.445", "Ag -1.484 0.857 -2.445", "Ag -1.485 0.858 2.445", "Ag -2.904 -1.676 -2.394", "Ag -2.904 -1.677 2.394", "Ag 2.904 -1.676 -2.394", "Ag 2.904 -1.677 2.394", "Ag 0.000 3.353 -2.394", "Ag 0.000 3.353 2.394", "Ag 0.000 0.000 4.778", "Ag -4.350 -2.511 -0.002", "Ag 0.000 5.023 -0.002", "Ag 4.350 -2.511 -0.002", "Ag 1.452 -4.203 -2.397", "Ag 1.452 -4.202 2.396", "Ag -2.913 3.359 -2.397", "Ag -2.913 3.359 2.396", "Ag -1.453 -0.839 -4.779", "Ag 0.000 1.678 -4.779", "Ag 1.453 -0.839 -4.779"], "at_the_reference": ["Pb 0.000 0.000 0.000", "Ag 1.484 2.570 0.000", "Ag 2.967 0.000 0.000", "Ag -1.484 -2.570 0.000", "Ag 1.484 -2.570 0.000", "Ag -2.967 0.000 0.000", "Ag -1.484 2.570 0.000", "Ag 1.485 0.857 -2.442", "Ag -1.485 -0.857 2.442", "Ag 1.485 -0.857 2.442", "Ag 0.000 -1.715 -2.442", "Ag 0.000 1.715 2.442", "Ag -1.485 0.857 -2.442", "Ag 2.905 1.677 2.390", "Ag -2.905 -1.677 -2.390", "Ag 0.000 -3.354 2.390", "Ag 2.905 -1.677 -2.390", "Ag -2.905 1.677 2.390", "Ag 0.000 3.354 -2.390", "Ag 0.000 5.029 0.000", "Ag -4.355 2.515 0.000", "Ag 2.912 -3.359 2.390", "Ag 1.452 -4.202 -2.390", "Ag -1.452 4.202 2.390", "Ag -2.912 3.359 -2.390", "Ag 1.453 0.839 4.775", "Ag -1.453 -0.839 -4.775", "Ag 0.000 -1.678 4.775", "Ag 1.453 -0.839 -4.775", "Ag -1.453 0.839 4.775"]}, "run_times": ["r²SCAN relaxation of the perfect crystal, in VASP (1 atoms): 360 s on 16 vCPUs (AMD EPYC).", "r²SCAN relaxation of a fault, with single points of it and of the perfect crystal, in VASP (11 atoms): 1,872 s on 32 vCPUs (AMD EPYC).", "a search of a guest's sites and forms on the learned potential PET-MAD (132 atoms): 42 s on 16 vCPUs (Intel Xeon).", "r²SCAN runs of the wide cell without a guest, in VASP, 2 runs (132 atoms): 3,493 to 11,358 s each on 32 vCPUs (AMD EPYC, Intel Xeon).", "r²SCAN relaxation and single point of a guest at one site, in VASP, 5 runs (132 atoms): 4,071 to 7,964 s each on 32 vCPUs (AMD EPYC).", "PBEsol search for the perfect crystal's volume, in VASP (1 atoms): 79 s on 16 vCPUs (AMD EPYC).", "PBEsol single points on r²SCAN's structures, in VASP, 3 runs (132 atoms): 2,615 to 3,621 s each on 32 vCPUs (AMD EPYC).", "RPBE search for the perfect crystal's volume, in VASP (1 atoms): 108 s on 16 vCPUs (AMD EPYC).", "RPBE single points on r²SCAN's structures, in VASP, 3 runs (132 atoms): 3,749 to 4,181 s each on 32 vCPUs (AMD EPYC)."]}